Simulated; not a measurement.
{"formula": "AgIrAsO6", "space_group": "P-31c", "property": "a calculation that gave no result", "of": {"calculation": "the phonons' Boltzmann equation", "settings": {"functional": "r2SCAN", "temperature": 300, "grain": 100}}, "method": {"name": "the phonons' Boltzmann equation, for the crystal as relaxed in r²SCAN", "program": "dft"}, "notes": ["The remaining notes are on the crystal's structure and ground state.", "Without a U, r²SCAN can turn an insulating oxide or halide with moments into a metal.", "The magnetic orders were compared without spin–orbit coupling, which is strong on Ir, and can change which is lowest.", "r²SCAN can give a metal moments that are too large, or that the real one lacks, and can choose the wrong order."], "caution": "The crystal's structure or ground state is in some doubt; see the notes after the results.", "structure": {"cell": {"a": 5.037, "c": 9.64}, "sites": [["Ag", "2b", 0, 0, 0], ["Ir", "2c", "1/3", "2/3", 0.25], ["As", "2d", "2/3", "1/3", 0.25], ["O", "12i", 0.0126, 0.3812, 0.6422]], "relaxed_in": "r²SCAN", "starting_structure": "a calculated one from the Alexandria database"}, "ground_state": {"method": "r²SCAN", "program": "dft", "energy_above_hull_meV_per_atom": 47, "magnetic_order": "antiferromagnetic"}, "notes_on_the_results": {"notes": ["The conductivity isn't settled, since in 1 of the first 2 pairs of displaced supercells the electrons settled with other magnetic moments than the crystal's at rest. The supercells have other k-points and another smearing than the ground state, which can change a metal's moments too.", "The remaining notes are on the crystal's structure and ground state.", "In its magnetic order, a distortion strains the crystal by up to 1.1% and shifts atoms by up to 0.03 Å, which is averaged out in the structure that is given."]}, "run_times": {"this_calculation": ["Drawing of randomly displaced supercells: 4 s on 4 vCPUs (Intel Xeon).", "r²SCAN single point, 4 runs (spin-polarised): from 2.2 min (108 atoms, 18 k-points) to 5.2 min (180 atoms, 9 k-points) on 16 vCPUs (AMD EPYC), summing to 14 min.", "Together these used 3.6 vCPU-hours."]}}